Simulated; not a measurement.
{"formula": "Y2FeO5", "space_group": "Pnma", "property": "orbital make-up of the electronic states", "method": {"name": "r²SCAN+U (U = 2.5 eV on Fe), with Löwdin's projections of the states", "program": "our DFT code", "known_error": "In our tests on eleven compounds of Cr to Ni, VASP's U, which acts on other orbitals than our DFT code's, gave the d states 1 to 9 points more of the valence edge, in one made the lowest empty state another band's, and moved the d states' centre up by up to 0.4 eV and the anion's p down by up to 0.6 in the five where those were compared, while another choice of orbitals often changes a share by 10 to 60% of itself."}, "notes": ["Our DFT code projects the states on free atoms' orbitals, made orthogonal by Löwdin's method, and our own script averages over energy, so counts and shares are approximate.", "A shell's centre is the mean energy of the middle 80% of its filled states, over all its element's atoms, and its marks are the means around their 10% and 90% points. Its count includes its share of the bonds, so a formally empty shell has one too.", "What a shell has below the lowest energy that is counted, as in the 2s bands of N, O and F, is left out, so its count can be short.", "Energies are from the Fermi level, and states are counted down to −12 eV. A shell may have gaps between its marks, so its centre is a mean and needn't be a level. Weight in a distant band can pull a mark far out, and the centre too.", "The U lowers the filled states of the shell that it acts on and raises the empty ones, so these figures depend on its size.", "Densities of states are of both spins, and are converged to about 5%, except beside narrow peaks and in dips. Those at the Fermi level are averaged over about 0.1 eV, so beside a steep edge they take in its tail.", "The rest of the states lies in shells that aren't named, such as most elements' outer s, or in no orbital, as between the atoms. Most metals' empty p shells aren't projected on, so their neighbours' counts and shares take in part of that weight.", "The d shell of Y is wide enough to take in part of the neighbours' states, so its weight in the filled states and at the Fermi level can be too high.", "The remaining notes are on the crystal's structure and ground state.", "r²SCAN+U can choose the wrong magnetic order, or give one to a crystal that really has none."], "caution": "The crystal's structure or ground state is in some doubt; see the notes after the results.", "structure": {"cell": {"a": 10.354, "b": 3.661, "c": 11.143}, "sites": [["Y", "4c", 0.0967, 0.25, 0.2176], ["Y", "4c", 0.1358, 0.25, 0.5577], ["Fe", "4c", 0.1919, 0.25, 0.875], ["O", "4c", 0.0205, 0.25, 0.8337], ["O", "4c", 0.214, 0.25, 0.0371], ["O", "4c", 0.2485, 0.25, 0.379], ["O", "4c", 0.2639, 0.25, 0.7247], ["O", "4c", 0.4853, 0.25, 0.1026]], "relaxed_in": "r²SCAN+U (U = 2.5 eV on Fe)", "starting_structure": "a calculated one from the Alexandria database"}, "values": {"filled_shells": {"Y 4d": {"electrons_per_atom": 1.1, "centre_eV": -2.72, "lower_mark_eV": -4.6, "upper_mark_eV": -1.2}, "Fe 3d": {"electrons_per_atom": 5.6, "centre_eV": -5.44, "lower_mark_eV": -6.9, "upper_mark_eV": -1.8}, "O 2p": {"electrons_per_atom": 4.9, "centre_eV": -2.28, "lower_mark_eV": -4.7, "upper_mark_eV": -0.7}}, "states_at_the_fermi_level_per_eV_per_atom": 0.062, "mean_states_per_eV_per_atom_in_ranges_from_the_fermi_level": {"−1.5 to 0 eV": 0.75, "−0.3 to 0 eV": 0.19, "0 to 0.3 eV": 0.035, "0 to 1.5 eV": 0.067}, "shares_at_the_fermi_level_percent": {"O 2p": 77, "Fe 3d": 17, "Y 4d": 2, "the rest": 3}, "states_at_the_fermi_level_per_eV_per_atom_of_its_element": {"Y 4d": 0.006, "Fe 3d": 0.086, "O 2p": 0.076}}, "ground_state": {"method": "r²SCAN+U", "program": "our DFT code", "energy_above_hull_meV_per_atom": 57, "magnetic_order": "ferromagnetic", "kind_of_order_is_decided_in_this_method": false}, "notes_on_the_results": {"notes": ["Within 1.5 eV of the Fermi level the density of states, per eV and atom and averaged over about 0.1 eV, is highest (1.20) at −1.00 eV. Within 1.5 eV of the Fermi level it is lowest (0.032) at +0.15 eV.", "The remaining notes are on the crystal's structure and ground state.", "The magnetic order is undecided, since the lowest states are too close to rank with confidence.", "The electrons with a U may settle in several states, and this is the lowest that a search found in this cell.", "The ground state's Fermi level lies about 1.6 eV below a gap of about 0.6 eV, with 4 holes between them for every 32 atoms.", "The crystal comes out as a metal with its U, which suits insulators: a U favours moments, and an order of charges or orbitals that would open a gap can be missed."]}, "run_times": {"this_property": ["Our DFT code, r²SCAN+U single point with density of states (32 atoms, 160 k-points, 756-point k-mesh for the density of states, spin-polarised): 13 min on 16 vCPUs (AMD EPYC)."]}}